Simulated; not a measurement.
{"formula": "Ca(N3)2", "space_group": "Fddd", "property": "lattice thermal conductivity", "of": {"temperature_K": 600}, "method": {"name": "the phonons' Boltzmann equation with three-phonon, four-phonon and isotope scattering, and wave-like tunnelling between branches, on forces from r²SCAN", "program": "The DFT code, phono3py 4.13 and FourPhonon 1.3, with our own scripts for the force constants", "known_error": "In our tests near 300 K, some in PBEsol, crystals that were too anharmonic for this method or had imaginary modes came out at 0.3 to 4 times the measured value."}, "notes": ["An element's sites are numbered in the order in which the structure lists them.", "Wavevectors q are in the reciprocal axes of the conventional cell.", "The remaining notes are on the crystal's structure and ground state.", "r²SCAN makes azides too stable beside N₂. So an azide can seem stable though the real one would release energy by giving off N₂.", "The gap in r²SCAN is typically 20 to 30% too narrow, by our tests."], "caution": "Some of these results are doubtful; see the notes after them.", "values": {"conductivity_W_per_m_K": null}, "structure": {"origin_choice": 2, "cell": {"a": 5.909, "b": 11.049, "c": 11.28}, "sites": [["Ca", "8a", 0.125, 0.125, 0.125], ["N", "16g", 0.125, 0.125, 0.4994], ["N", "32h", 0.0261, 0.3065, 0.9986]], "relaxed_in": "r²SCAN", "starting_structure": "a calculated one from the Materials Project"}, "ground_state": {"method": "r²SCAN", "program": "dft", "energy_above_hull_meV_per_atom": 86, "magnetic_order": "none"}, "notes_on_the_results": {"notes": ["The conductivity isn't settled, since the calculation gives its phonons a mean width of 14.3% of their frequencies, which is too wide for the method, whose limit is 8%. That width may be the method's error, since the crystal has stiff bonds, with phonons up to 2248 cm⁻¹, and where such bonds swing, as in a molecular ion, this method can overstate four-phonon scattering. Without four-phonon scattering, whose calculated rates are unsure once they are so high, the mean width would be 3.6%. The fitted force constants give no imaginary phonon.", "The solution itself came to 1.44 W/(m K), as a mean over directions. That and the figures below may be far off, and count as no values. In our tests, crystals that were too anharmonic mostly came out at 0.4 to 0.9 times their measured conductivities, but CuI at 4 times. The force constants were fitted to the forces in 100 randomly displaced supercells, with Born charges found by perturbation theory with r²SCAN.", "By direction, the solution came to 1.72 W/(m K) along a, 1.69 along b and 0.89 along c.", "The heat capacity is 2.57 MJ/(m³ K). In displacements as large as classical thermal motion's, the cubic forces are 24% of the harmonic ones. The strongest bonds set that figure, which says little of a loosely held atom. Over all the modes, most of which carry little heat, the phonons' widths are on average 14.3% of their frequencies, and would be 3.6% without four-phonon scattering. Four-phonon collisions make 44% of the scattering of those that carry the heat.", "Half of the heat is carried by phonons below 74 cm⁻¹, and nine tenths below 176, in a spectrum that reaches 2248 and whose widest gap runs from 672 to 1404. Half is carried by free paths of over 2.5 nm, in modes that hold 1.4% of the heat capacity. Half is carried by phonons that are faster than 3.0 km/s, and half by those that live longer than 0.79 ps. These medians follow whichever modes still carry the heat, so more scattering can raise them.", "By frequency, in steps of 25 cm⁻¹ from zero, the shares of the heat are 5, 28, 18, 14, 10, 9, 6, 4 and 2%, with 4% above 225. By branch, counted from the lowest at each wavevector, the first 6 carry 23, 26, 16, 5, 8 and 4%, and the other 36 together 18%.", "These are the 8 modes with the largest shares of the heat on this mesh of 700 wavevectors, each with its number of equivalent wavevectors, its frequency, speed and lifetime, and their joint share: branch 3 at q = (0, 0, 1/5), ×2, 31 cm⁻¹, 5.3 km/s, 8.9 ps, 3.4%; branch 3 at q = (0, 1/5, 0), ×2, 40 cm⁻¹, 6.6 km/s, 4.7 ps, 2.9%; branch 2 at q = (0, 1/5, 1/5), ×4, 31 cm⁻¹, 4.0 km/s, 5.4 ps, 2.2%; branch 1 at q = (0, 1/5, 1/5), ×4, 28 cm⁻¹, 3.3 km/s, 7.5 ps, 2.1%; branch 2 at q = (0, 1/5, 0), ×2, 27 cm⁻¹, 4.4 km/s, 7.2 ps, 2.0%; branch 3 at q = (0, 1/5, 1/5), ×4, 49 cm⁻¹, 5.8 km/s, 2.2 ps, 1.9%; branch 1 at q = (0, 0, 1/5), ×2, 17 cm⁻¹, 2.8 km/s, 15 ps, 1.6%; branch 1 at q = (1/7, 1/5, 1/5), ×8, 37 cm⁻¹, 3.4 km/s, 2.6 ps, 1.6%. The modes nearest Γ also stand for the longer waves that the mesh misses, so their shares, and those of the lowest frequencies, depend on the mesh. The four-phonon rates are sampled at random, so the lifetime and share of a mode that is scattered mostly that way can be far off.", "It would be the same with one isotope of each element, and 2% higher by relaxation times. Tunnelling between modes gives 52% of it, or 0.74 W/(m K), which is left out of the shares of the heat above. Our own correction for the longest sound waves, which phono3py's mesh samples poorly, gives 5% of the conductivity. In grains of 100 nm, whose walls scatter every phonon, it is 1.38 W/(m K), or 96% as much. Of the heat in those grains, tunnelling aside, half is carried below 79 cm⁻¹ and nine tenths below 181, and the lowest three branches carry 62%. With the bulk crystal's tunnelling, the conductivity within such a grain is 1.69 W/(m K) along a, 1.62 along b and 0.82 along c. Tunnelling isn't calculated again for the mean values with one isotope of each element and in grains, but is held at 0.74 W/(m K). No value is given without four-phonon scattering, since it came out over three times as high or unphysical, as can happen where a mode has almost no three-phonon decay on the mesh.", "By the fitted force constants, the lowest optical mode at Γ is 69 cm⁻¹, with 99% of its kinetic energy on N (77% on N2 and 22% on N1); and the lowest mode of the waves that double the cell, at the zone-boundary point q = (0, 0, 1), is 69 cm⁻¹, moving the atoms mostly along b, with 76% of its kinetic energy on N (52% on N2 and 23% on N1) and 24% on Ca.", "At 600 K its phonons are strongly damped. Heat then also shifts their frequencies, which is left out, and can change the value by a third or more. The widths and the four-phonon share may be too high, and the conductivity too low, since the crystal has stiff bonds, with phonons up to 2248 cm⁻¹, and where such bonds swing, as in a molecular ion, this method can overstate four-phonon scattering.", "A separate calculation of its harmonic spectrum, by frozen waves, found no imaginary mode at its own wavevectors.", "The remaining notes are on the crystal's structure and ground state.", "Learned potentials relaxed some other structures of this formula and put them higher, and DFT didn't calculate them, so one may still be lower."]}, "run_times": {"this_property": ["Drawing of randomly displaced supercells: 2 s on 4 vCPUs (Intel Xeon).", "r²SCAN single point, 44 runs: from 10 s (42 atoms, 6 k-points) to 20 s (56 atoms, 4 k-points) on 4 vCPUs (AMD EPYC), summing to 10 min.", "r²SCAN single point, 60 runs: from 6 s (70 atoms, 4 k-points) to 16 s (70 atoms, 6 k-points) on 16 vCPUs, summing to 9.3 min.", "r²SCAN DFPT permittivity and Born charges with their ground state (14 atoms, 45 k-points, further k-points of its own for the field's response): 9 s on 16 vCPUs (AMD EPYC).", "phono3py and FourPhonon, phonon Boltzmann transport with three-phonon scattering and randomly sampled four-phonon processes, after a fit of force constants to given forces (14 atoms, 700 three-phonon q-points): 5.8 min on 16 vCPUs (AMD EPYC).", "Together these used 4.7 vCPU-hours."]}}